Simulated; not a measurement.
{"formula": "Cs2MgSn3Se8", "space_group": "P2_12_12_1", "property": "relaxed structure and ground state", "method": {"name": "LDA", "program": "dft", "in_general": "The crystal is relaxed with density functional theory in a plane-wave PAW code, using LDA, the local density approximation, with spin. DFT starts from a learned potential's guess (PET-MAD or PET-OMat) where that lies near the starting structure, and from the starting structure too where the guess goes far. A few collinear magnetic orders are tried wherever a moment survives, and the relaxation keeps the starting symmetry unless such an order lowers it. All this is at 0 K, for perfectly ordered crystals, without zero-point energy, spin–orbit coupling, a Hubbard U or long-range dispersion forces.", "caveats": ["Its PAW files were made for PBE, and in tests two programs' LDA formation energies typically differed by 0.01 eV per atom, and by 0.02 in oxides."]}, "values": {"volume_Å3_per_atom": 30.59, "density_g_per_cm3": 4.96, "formation_energy_eV_per_atom": -0.716, "band_gap_eV": 0.95, "least_direct_gap_eV": 0.95, "magnetic_order": "none"}, "structure": {"cell": {"a": 7.741, "b": 12.235, "c": 18.088}, "sites": [["Cs", "4a", 0.2444, 0.1819, 0.1556], ["Cs", "4a", 0.2484, 0.879, 0.0512], ["Mg", "4a", 0.0167, 0.9956, 0.3453], ["Sn", "4a", -0.0015, 0.4824, 0.6527], ["Sn", "4a", 0.2334, 0.4212, 0.9841], ["Sn", "4a", 0.2413, 0.4383, 0.3216], ["Se", "4a", 0.0191, 0.1242, 0.9524], ["Se", "4a", 0.0257, 0.117, 0.7377], ["Se", "4a", 0.0324, 0.8703, 0.2323], ["Se", "4a", 0.0424, 0.8662, 0.4561], ["Se", "4a", 0.2341, 0.6289, 0.16], ["Se", "4a", 0.2375, 0.6266, 0.9567], ["Se", "4a", 0.2535, 0.8562, 0.8506], ["Se", "4a", 0.2473, 0.644, 0.3499]], "relaxed_in": "LDA", "starting_structure": "a measured one from the Crystallography Open Database", "before_relaxation": {"space_group": "P2_12_12_1", "cell": {"a": 7.905, "b": 12.766, "c": 18.474}, "sites": [["Cs", "4a", 0.2457, 0.1827, 0.1551], ["Cs", "4a", 0.2492, 0.8699, 0.0535], ["Mg", "4a", 0.0204, 0.9972, 0.3473], ["Sn", "4a", 0.0065, 0.482, 0.6519], ["Sn", "4a", 0.2327, 0.4298, 0.9848], ["Sn", "4a", 0.2371, 0.4483, 0.3198], ["Se", "4a", 0.0085, 0.1151, 0.9523], ["Se", "4a", 0.0126, 0.1069, 0.7389], ["Se", "4a", 0.027, 0.8819, 0.2333], ["Se", "4a", 0.0344, 0.8746, 0.458], ["Se", "4a", 0.2313, 0.6232, 0.1569], ["Se", "4a", 0.2395, 0.6228, 0.9497], ["Se", "4a", 0.2435, 0.8651, 0.8513], ["Se", "4a", 0.2442, 0.6418, 0.3559]]}}, "measured": ["Measured at an unlisted temperature: a = 7.905 Å, b = 12.766 Å and c = 18.474 Å (Morris et al., Chemistry of Materials, 2013; COD 4001811). The relaxed volume is 8.1% smaller. In the measured cell, the relaxed fractional coordinates put every atom within 0.17 Å of its measured place."], "notes_on_the_results": {"notes": ["Relaxed Cs₂MgSn₃Se₈: space group P2_12_12_1, 56 atoms in the primitive cell, 30.59 Å³ per atom, 4.96 g/cm³", "Neighbours: Cs1 has 11 Se at 3.56 to 4.38 Å, 1 Cs at 4.16 Å, 4 Sn at 4.27 to 4.56 Å and 1 Mg at 4.34 Å [1 more Se at 5.03 Å]. Cs2 has 9 Se at 3.53 to 3.96 Å. Mg has 4 Se (2 at 2.54 and 2 at 2.56 Å) [MgSe₄ tetrahedron, angles 94 to 119°]. Sn1, Sn2 and Sn3 have 4 Se at 2.48 to 2.58 Å [SnSe₄ tetrahedron, angles 96 to 119°]. Se1 and Se6 have 2 Sn at 2.55 to 2.58 Å (83 to 98° apart) and 3 Cs at 3.53 to 4.13 Å. Se2 has 2 Sn at 2.54 and 2.58 Å (95° apart) and 3 Cs (1 at 3.80, 1 at 3.81 and 1 at 4.33 Å). Se3 has 1 Sn at 2.48 Å, 1 Mg at 2.56 Å and 3 Cs (1 at 3.68, 1 at 3.74 and 1 at 4.38 Å). Se4 has 1 Sn at 2.49 Å, 1 Mg at 2.56 Å and 3 Cs (1 at 3.75, 1 at 3.91 and 1 at 4.01 Å). Se5 has 1 Sn at 2.48 Å, 1 Mg at 2.54 Å and 1 Cs at 3.64 Å. Se7 has 1 Sn at 2.49 Å, 1 Mg at 2.54 Å and 2 Cs at 3.56 and 3.64 Å. Se8 has 2 Sn at 2.56 and 2.57 Å (83° apart) and 2 Cs at 3.84 and 3.96 Å. The shortest Sn–Sn distance is 3.41 Å and Mg–Sn 3.69 Å.", "Formation energy: −0.716 eV per atom, from bcc Cs (space group Im-3m), hcp Mg (space group P6_3/mmc), white Sn (space group I4_1/amd; LDA puts this form 18 meV per atom lower than grey Sn) and trigonal Se (space group P3_121).", "Magnetism: no moments survive from a start with parallel spins.", "Band gap (LDA): 0.95 eV, direct, at Γ."]}, "run_times": {"this_calculation": ["The learned potential PET-MAD, first guess at the structure, which DFT may not use (56 atoms): 27 s on 4 vCPUs (AMD EPYC).", "LDA single point, 2 runs (56 atoms): 44 s (30 k-points) and 55 s (6 k-points, spin-polarised) on 16 vCPUs.", "LDA relaxation, 2 runs (56 atoms): 46 s (6 k-points, 8 steps) and 73 s (12 k-points, 7 steps) on 16 vCPUs (AMD EPYC).", "LDA single point with band energies, 2 runs (56 atoms, 16 k-points): 61 s (bands at 19 k-points) and 3.0 min (bands at 80 k-points) on 16 vCPUs (AMD EPYC).", "Together these used 2.1 vCPU-hours."]}}